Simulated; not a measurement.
{"series": "Wet etching by acetic acid, with 3 further water molecules: SiF–NHSiH₃, with F or NHSiH₃ on the centre", "what_changes": "the number of NHSiH₃ groups on the centre", "about": "These values are gathered from the members' own records, and the series may have further members that aren't given here. A pair of members is compared in the methods that have both. The methods disagree on it if two put it in opposite orders, each by more than any stated margin, and it's otherwise too close to tell if one is within that margin. Signs are counted likewise. A percentage is null where the mean size is within the margin. Agreement between methods doesn't show that they're right.", "quantities": [{"quantity": "the free-energy barrier at 25 °C, in kJ/mol, as the largest rise from the separate reactants, their complex or an intermediate", "methods_and_checks": ["Each cluster is a free molecule, whose name gives the bond that breaks after a dash, or as atoms 1 and 2 of its SMILES, and one step's rate isn't a film's etch rate. The functionals' values are def2-TZVPD single points by PySCF 2.15.1, in SMD water unless another continuum is named, on B3LYP-D4's structures, which a learned potential proposed, and with B3LYP-D4's vibrations. Any CCSD(T) is Psi4 1.11's DLPNO, with MP2's correction to the basis limit and ωB97M-V's solvation. The separate reactants are the cluster alone, and the etchant with its waters, each at 1 mol/L but for water, which is pure. Every method's barrier is along the path whose top is the lowest found by ωB97M-V, though it may start from a minimum beside that path, and every method's highest free energy is on that same path, which needn't be the lowest by the other methods. These calculations missed their check against measurements. ωB97M-V's barriers are 13 kJ/mol (17%) off on average for molecules in water, and order 49 of 53 clearly different pairs rightly, but its differences are about as far off as the measured ones are large. Against films' etch rates it's 27 kJ/mol (30%) off for Si, Ge and their compounds, and 44 (54%) too low for metals' oxides. It orders only 24 of 35 clear pairs of films rightly, and wrongly makes nitride faster than silica in dilute HF, and Ge slower than Si in H₂O₂."], "members": [{"member": "SiF₃–NHSiH₃", "note": "Associative. Its record lists a doubt.", "ωB97M-V": 45.4, "PBE0-D3(BJ)": 43.2, "r²SCAN-D4": 41.1, "LC-ωPBE-D3(BJ)": 48.6, "ωB97M-V in C-PCM": 49.8}, {"member": "Si(NHSiH₃)₂F–NHSiH₃", "note": "Associative.", "ωB97M-V": 54.3, "PBE0-D3(BJ)": 54.8, "r²SCAN-D4": 50.8, "LC-ωPBE-D3(BJ)": 55.7, "ωB97M-V in C-PCM": 61.9}], "agreement": {"margin": 4.0, "all methods": {"on_each_member's_sign": {"agree": 2, "disagree": 0}, "on_each_pair's_order": {"agree": 1, "disagree": 0}}, "PBE0-D3(BJ) against ωB97M-V": {"on_each_member's_sign": {"agree": 2, "disagree": 0}, "on_each_pair's_order": {"agree": 1, "disagree": 0}, "mean_difference": -0.85, "mean_absolute_difference_as_percent_of_the_mean_size": 2.7, "mean_absolute_difference_in_changes_between_members_as_percent_of_their_mean_size": 30.3}, "r²SCAN-D4 against ωB97M-V": {"on_each_member's_sign": {"agree": 2, "disagree": 0}, "on_each_pair's_order": {"agree": 1, "disagree": 0}, "mean_difference": -3.9, "mean_absolute_difference_as_percent_of_the_mean_size": 7.8, "mean_absolute_difference_in_changes_between_members_as_percent_of_their_mean_size": 9.0}, "LC-ωPBE-D3(BJ) against ωB97M-V": {"on_each_member's_sign": {"agree": 2, "disagree": 0}, "on_each_pair's_order": {"agree": 1, "disagree": 0}, "mean_difference": 2.3, "mean_absolute_difference_as_percent_of_the_mean_size": 4.6, "mean_absolute_difference_in_changes_between_members_as_percent_of_their_mean_size": 20.2}, "ωB97M-V in C-PCM against ωB97M-V": {"on_each_member's_sign": {"agree": 2, "disagree": 0}, "on_each_pair's_order": {"agree": 1, "disagree": 0}, "mean_difference": 6.0, "mean_absolute_difference_as_percent_of_the_mean_size": 12.0, "mean_absolute_difference_in_changes_between_members_as_percent_of_their_mean_size": 36.0}}}, {"quantity": "the path's highest free energy above the separate reactants at 25 °C, in kJ/mol", "methods_and_checks": ["Each cluster is a free molecule, whose name gives the bond that breaks after a dash, or as atoms 1 and 2 of its SMILES, and one step's rate isn't a film's etch rate. The functionals' values are def2-TZVPD single points by PySCF 2.15.1, in SMD water unless another continuum is named, on B3LYP-D4's structures, which a learned potential proposed, and with B3LYP-D4's vibrations. Any CCSD(T) is Psi4 1.11's DLPNO, with MP2's correction to the basis limit and ωB97M-V's solvation. The separate reactants are the cluster alone, and the etchant with its waters, each at 1 mol/L but for water, which is pure. Every method's barrier is along the path whose top is the lowest found by ωB97M-V, though it may start from a minimum beside that path, and every method's highest free energy is on that same path, which needn't be the lowest by the other methods. These calculations missed their check against measurements. ωB97M-V's barriers are 13 kJ/mol (17%) off on average for molecules in water, and order 49 of 53 clearly different pairs rightly, but its differences are about as far off as the measured ones are large. Against films' etch rates it's 27 kJ/mol (30%) off for Si, Ge and their compounds, and 44 (54%) too low for metals' oxides. It orders only 24 of 35 clear pairs of films rightly, and wrongly makes nitride faster than silica in dilute HF, and Ge slower than Si in H₂O₂."], "members": [{"member": "SiF₃–NHSiH₃", "ωB97M-V": 22.1, "PBE0-D3(BJ)": 26.5, "r²SCAN-D4": 17.6, "LC-ωPBE-D3(BJ)": 22.1, "ωB97M-V in C-PCM": 32.8}, {"member": "Si(NHSiH₃)₂F–NHSiH₃", "ωB97M-V": 54.3, "PBE0-D3(BJ)": 54.8, "r²SCAN-D4": 50.8, "LC-ωPBE-D3(BJ)": 55.7, "ωB97M-V in C-PCM": 61.9}], "agreement": {"margin": 4.0, "all methods": {"on_each_member's_sign": {"agree": 2, "disagree": 0}, "on_each_pair's_order": {"agree": 1, "disagree": 0}}, "PBE0-D3(BJ) against ωB97M-V": {"on_each_member's_sign": {"agree": 2, "disagree": 0}, "on_each_pair's_order": {"agree": 1, "disagree": 0}, "mean_difference": 2.45, "mean_absolute_difference_as_percent_of_the_mean_size": 6.4, "mean_absolute_difference_in_changes_between_members_as_percent_of_their_mean_size": 12.1}, "r²SCAN-D4 against ωB97M-V": {"on_each_member's_sign": {"agree": 2, "disagree": 0}, "on_each_pair's_order": {"agree": 1, "disagree": 0}, "mean_difference": -4.0, "mean_absolute_difference_as_percent_of_the_mean_size": 10.5, "mean_absolute_difference_in_changes_between_members_as_percent_of_their_mean_size": 3.1}, "LC-ωPBE-D3(BJ) against ωB97M-V": {"on_each_member's_sign": {"agree": 2, "disagree": 0}, "on_each_pair's_order": {"agree": 1, "disagree": 0}, "mean_difference": 0.7, "mean_absolute_difference_as_percent_of_the_mean_size": 1.8, "mean_absolute_difference_in_changes_between_members_as_percent_of_their_mean_size": 4.3}, "ωB97M-V in C-PCM against ωB97M-V": {"on_each_member's_sign": {"agree": 2, "disagree": 0}, "on_each_pair's_order": {"agree": 1, "disagree": 0}, "mean_difference": 9.15, "mean_absolute_difference_as_percent_of_the_mean_size": 24.0, "mean_absolute_difference_in_changes_between_members_as_percent_of_their_mean_size": 9.6}}}, {"quantity": "the free energy of the whole reaction with the neutral reagent, between separate molecules with no explicit water at 25 °C, in kJ/mol", "methods_and_checks": ["Each cluster is a free molecule, whose name gives the bond that breaks after a dash, or as atoms 1 and 2 of its SMILES, and one step's rate isn't a film's etch rate. The functionals' values are def2-TZVPD single points by PySCF 2.15.1, in SMD water unless another continuum is named, on B3LYP-D4's structures, which a learned potential proposed, and with B3LYP-D4's vibrations. Any CCSD(T) is Psi4 1.11's DLPNO, with MP2's correction to the basis limit and ωB97M-V's solvation. The separate reactants are the cluster alone, and the etchant with its waters, each at 1 mol/L but for water, which is pure.", "Against eight measured equilibria, ωB97M-V's net reactions are 28 kJ/mol (109%) too favourable for the four in which HF replaces a borate's OH, and 6 (47%) off on average for the rest."], "members": [{"member": "SiF₃–NHSiH₃", "ωB97M-V": 9.4, "PBE0-D3(BJ)": 13.4, "r²SCAN-D4": 6.4, "LC-ωPBE-D3(BJ)": 15.4, "CCSD(T)": 7.6, "ωB97M-V in C-PCM": 3.9}, {"member": "Si(NHSiH₃)₂F–NHSiH₃", "ωB97M-V": -12.3, "PBE0-D3(BJ)": -5.3, "r²SCAN-D4": -13.5, "LC-ωPBE-D3(BJ)": -4.5, "CCSD(T)": -12.9, "ωB97M-V in C-PCM": -14.3}], "agreement": {"margin": 4.0, "all methods": {"on_each_member's_sign": {"agree": 1, "disagree": 0, "too_close_to_tell": 1}, "on_each_pair's_order": {"agree": 1, "disagree": 0}}, "PBE0-D3(BJ) against ωB97M-V": {"on_each_member's_sign": {"agree": 2, "disagree": 0}, "on_each_pair's_order": {"agree": 1, "disagree": 0}, "mean_difference": 5.5, "mean_absolute_difference_as_percent_of_the_mean_size": 50.7, "mean_absolute_difference_in_changes_between_members_as_percent_of_their_mean_size": 13.8}, "r²SCAN-D4 against ωB97M-V": {"on_each_member's_sign": {"agree": 2, "disagree": 0}, "on_each_pair's_order": {"agree": 1, "disagree": 0}, "mean_difference": -2.1, "mean_absolute_difference_as_percent_of_the_mean_size": 19.4, "mean_absolute_difference_in_changes_between_members_as_percent_of_their_mean_size": 8.3}, "LC-ωPBE-D3(BJ) against ωB97M-V": {"on_each_member's_sign": {"agree": 2, "disagree": 0}, "on_each_pair's_order": {"agree": 1, "disagree": 0}, "mean_difference": 6.9, "mean_absolute_difference_as_percent_of_the_mean_size": 63.6, "mean_absolute_difference_in_changes_between_members_as_percent_of_their_mean_size": 8.3}, "CCSD(T) against ωB97M-V": {"on_each_member's_sign": {"agree": 2, "disagree": 0}, "on_each_pair's_order": {"agree": 1, "disagree": 0}, "mean_difference": -1.2, "mean_absolute_difference_as_percent_of_the_mean_size": 11.1, "mean_absolute_difference_in_changes_between_members_as_percent_of_their_mean_size": 5.5}, "ωB97M-V in C-PCM against ωB97M-V": {"on_each_member's_sign": {"agree": 1, "disagree": 0, "too_close_to_tell": 1}, "on_each_pair's_order": {"agree": 1, "disagree": 0}, "mean_difference": -3.75, "mean_absolute_difference_as_percent_of_the_mean_size": 34.6, "mean_absolute_difference_in_changes_between_members_as_percent_of_their_mean_size": 16.1}}}]}